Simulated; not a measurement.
{"formula": "W3Fe3C", "space_group": "Fd-3m", "property": "magnetocrystalline anisotropy and orbital moments", "method": {"name": "r²SCAN with spin–orbit coupling, by second variation with a local stand-in for r²SCAN's exchange–correlation kernel in the spins' response", "program": "dft", "known_error": "We haven't tested its orbital moments against measurements."}, "notes": ["Orbital moments are means over a site's atoms, within atomic spheres, in second variation, and positive where parallel to the atom's spin.", "The finest k-mesh has 125 points, with 190 empty bands and a smearing of 0.1 eV.", "An element's sites are numbered as they come in the structure.", "The remaining notes are on the crystal's structure and ground state.", "r²SCAN puts the magnetic metals Cr, Fe and Co too low in energy beside many of their compounds, so one that has been made can seem unstable, most of all where that element is among its competing phases.", "r²SCAN can give a metal moments that are too large, or that the real one lacks, and can choose the wrong order."], "values": {"anisotropy_constant_MJ_per_m3": null, "spin_magnetisation_T": 1.02, "orbital_moments_μB": {"spins along a": {"W": 0.014, "Fe1": 0.096, "Fe2": 0.111}}}, "structure": {"origin_choice": 2, "cell": {"a": 11.174}, "sites": [["W", "48f", 0.4313, 0.125, 0.125], ["Fe", "16c", 0, 0, 0], ["Fe", "32e", 0.2069, 0.2069, 0.2069], ["C", "16d", 0.5, 0.5, 0.5]], "relaxed_in": "r²SCAN", "starting_structure": "a calculated one from the Materials Project"}, "ground_state": {"method": "r²SCAN", "program": "dft", "energy_above_hull_meV_per_atom": 91, "magnetic_order": "ferromagnetic"}, "notes_on_the_results": {"notes": ["Spin–orbit coupling is added to the collinear state by second variation. In r²SCAN the spin moments within atomic spheres are Fe1 2.52, Fe2 2.71 μB.", "The crystal and its order are cubic, so to second order in the coupling no direction is favoured. The fourth-order constant that is left isn't calculated. In a metal it is usually some hundredths of a MJ/m³, but can be much more where an atom has a large orbital moment."]}, "run_times": {"this_property": ["r²SCAN single point with force-theorem magnetic anisotropy (28 atoms, 5×5×5 k-mesh, spin-polarised): 88 s on 16 vCPUs (Intel Xeon)."]}}